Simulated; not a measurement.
{"formula": "V12MoAl3", "space_group": "Pmmm", "property": "magnetic ground state among collinear orders", "method": {"name": "r²SCAN", "program": "dft", "known_error": "On metals of V to Ni other than oxides and halides in our tests, it told rightly whether a magnet has a net moment or is an antiferromagnet in 82 of 96, made strong magnets' net moments 14% too large on average, and gave moments to 13 of 22 that have no magnetic order. Its competing phases and elements may have used any of our builds. Put on one zero, their energies agreed within 0.13 meV per atom in nine of ten, but about one magnetic run in fifty ended in another state."}, "notes": ["The moments are spins alone, and a site's is that within a sphere whose radius is about 0.4 of its atom's shortest bond.", "A label such as V3 counts that element's sites, in the structure's order.", "Plain r²SCAN's moments in the antiferromagnetic metals that we tested were about right where the measured ones are large, but 1 to 2 μB too high where those are about 2 μB or less. Plain r²SCAN also gives moments, small or large, to many metals that have no magnetic order."], "caution": "Some of these results are doubtful; see the notes after them.", "structure": {"cell": {"a": 4.761, "b": 4.844, "c": 9.529}, "sites": [["V", "2i", 0.2528, 0, 0], ["V", "2j", 0.2627, 0, 0.5], ["V", "2r", 0, 0.5, 0.1266], ["V", "2r", 0, 0.5, 0.3747], ["V", "4v", 0.5, 0.2531, 0.2503], ["Mo", "1f", 0.5, 0.5, 0], ["Al", "1h", 0.5, 0.5, 0.5], ["Al", "2q", 0, 0, 0.2509]], "relaxed_in": "r²SCAN", "starting_structure": "a calculated one from the Alexandria database"}, "values": {"magnetic_order": "antiferromagnetic", "kind_of_order_is_decided_in_this_method": false, "net_moment_μB_per_formula_unit": 0.0, "site_moments_μB": {"V3": [0.26, -0.26], "V4": [0.41, -0.41]}, "list_of_orders": [{"order": "the ground state's order (spins opposed in all of the V3–V4 pairs at 2.35 Å)", "energy_meV_per_magnetic_atom": -0.8}, {"order": "no moments", "energy_meV_per_magnetic_atom": 0}]}, "ground_state": {"method": "r²SCAN", "program": "dft", "energy_above_hull_meV_per_atom": 90}, "notes_on_the_results": {"notes": ["By their coarse meshes of k-points, the list's energies can be several meV off.", "The magnetic order is undecided, since the lowest states are too close to rank with confidence. The values are for one of them. Spins are opposed in all of the V3–V4 pairs at 2.36 Å and in all of the V4–V4 pairs at 2.39 Å. Only some starts reach its moments, and DFT often gives such a metal moments that the real one lacks, so this one's may not be real.", "This is the lowest state found from 11 collinear starts. The list's distances and energies, per magnetic atom, are from rougher runs with fewer k-points, on the structure relaxed from parallel spins. With the two compared states relaxed and with the full k-points, this state lies 1.1 meV per magnetic atom below the state without moments. The atoms that count as magnetic here are 1/3 of the V."]}}